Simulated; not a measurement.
{"formula": "Zn2V3O8", "space_group": "C2/m", "property": "magnetic ordering temperature, exchange couplings and magnons", "method": {"name": "r²SCAN+U (U = 1 eV on V) fit to collinear orders' energies, with a classical Monte Carlo", "program": "The DFT code and UppASD 6.0.2", "known_error": "On oxides and fluorides with a U it was mostly too low, and came within a quarter of the measured ordering temperature for 7 of 9 in our first test but only 1 of 11 in a second, where it gave 0.1 to 2 times the measured one, and it was far too high for a ferromagnetic iodide."}, "notes": ["The couplings are from the energies of collinear orders, with the relaxed crystal held. 26 runs were made, in cells of up to 26 atoms. The k-meshes have 32 to 64 points.", "The Curie–Weiss temperature is much rougher than an ordering temperature, and can have the wrong sign where couplings compete.", "A coupling's neighbours are the number of such pairs that an atom of its first site has, on average.", "With the same couplings, quantum spins S would have mean-field and Curie–Weiss temperatures (S + 1)/S times as large as these classical ones.", "With a U the couplings and magnons may still be too strong. Classical spins order too low, which can hide that in the temperature.", "An element's sites are numbered as they come in the structure.", "The remaining notes are on the crystal's structure and ground state.", "r²SCAN+U can choose the wrong magnetic order, or give one to a crystal that really has none.", "A U can give moments to a compound with one d electron that really has none, as it does the metal SrVO₃, and VO₂, whose ions really pair."], "caution": "Some of these results are doubtful; see the notes after them.", "values": {"neel_temperature_K": 18, "mean_field_temperature_K": 105, "curie_weiss_temperature_K": -25, "model_keeps_the_order": true, "magnon_bandwidth_meV": 53, "fastest_magnon_speed_km_per_s": 7.0, "mean_spins_with_what_they_induce_μB": {"V1": 1.0, "V2": 1.0}, "chief_couplings": [{"pair": "V2–V2", "distance_Å": 2.74, "neighbours": 1, "spins": "opposed", "J_meV": -22.0}, {"pair": "V2–V2", "distance_Å": 3.11, "neighbours": 1, "spins": "parallel", "J_meV": 3.2}, {"pair": "V2–V2", "distance_Å": 4.9, "neighbours": 2, "spins": "parallel", "J_meV": 0.27}, {"pair": "V2–V2", "distance_Å": 5.62, "neighbours": 2, "spins": "opposed", "J_meV": 0.19}, {"pair": "V2–V2", "distance_Å": 5.73, "neighbours": 4, "spins": "half opposed", "J_meV": 0.11}, {"pair": "V2–V2", "distance_Å": 5.85, "neighbours": 2, "spins": "opposed", "J_meV": -0.5}, {"pair": "V2–V2", "distance_Å": 6.18, "neighbours": 2, "spins": "half opposed", "J_meV": 0.2}, {"pair": "V1–V2", "distance_Å": 2.9, "neighbours": 4, "spins": "parallel", "J_meV": 1.9}, {"pair": "V1–V2", "distance_Å": 4.95, "neighbours": 4, "spins": "opposed", "J_meV": 0.34}, {"pair": "V1–V2", "distance_Å": 5.21, "neighbours": 4, "spins": "half opposed", "J_meV": 0.08}, {"pair": "V1–V2", "distance_Å": 6.11, "neighbours": 4, "spins": "half opposed", "J_meV": -0.19}]}, "structure": {"cell": {"a": 9.859, "b": 5.848, "c": 4.905, "beta": 102.15}, "sites": [["Zn", "4i", 0.2892, 0, 0.9081], ["V", "2a", 0, 0, 0], ["V", "4h", 0, 0.2655, 0.5], ["O", "4i", 0.0997, 0, 0.356], ["O", "4i", 0.3948, 0, 0.6152], ["O", "8j", 0.1189, 0.2281, 0.8552]], "relaxed_in": "r²SCAN+U (U = 1 eV on V)", "starting_structure": "a calculated one from the Alexandria database"}, "ground_state": {"method": "r²SCAN+U", "program": "dft", "energy_above_hull_meV_per_atom": 46, "magnetic_order": "antiferromagnetic"}, "notes_on_the_results": {"notes": ["They are fitted to E = −Σ J e·e over pairs of unit vectors, so a positive J favours parallel spins. There are 16 couplings, out to 6.2 Å, which take in those of longer bonds. Of the couplings, 5 are too small to tell from none, and taken as none. The fit misses the energies by 0.10 meV per spin, where those energies span 21 meV per spin.", "All of one atom's couplings add up to: V1 +6.19, V2 +29.4 meV. In such a sum each counts as positive where it favours this order. In the model, parallel spins lie 14 meV per spin above this order, with the structure held.", "This order isn't quite stable in the model, but cooling it in UppASD finds nothing that is lower by a thousandth of its energy.", "In one direction its order has next to no stiffness, since its layers or chains are hardly coupled or since couplings cancel, and a lone layer or chain of such spins never quite orders. So the Monte Carlo's figure is only an estimate: the temperature at which the order spreads across the finite sample that was simulated, or across one of its layers. Whether and where the real crystal orders would depend on its anisotropy and on quantum fluctuations, which are left out.", "The magnons are from linear spin-wave theory without anisotropy. The long waves' speed in the slowest direction couldn't be settled.", "The remaining notes are on the crystal's structure and ground state.", "Another structure of this formula, one from the Materials Project in space group P31c, lies 18 meV per atom below the crystal."]}, "run_times": {"this_property": ["r²SCAN+U single point, 12 runs (26 atoms, spin-polarised): from 8 s to 19 s (both of those: 32 k-points) on 16 vCPUs (AMD EPYC), summing to 2.4 min.", "r²SCAN+U single point, 14 runs (spin-polarised): from 16 s (13 atoms, 64 k-points) to 92 s (26 atoms, 32 k-points) on 4 vCPUs, summing to 11 min.", "UppASD, classical Heisenberg Monte Carlo temperature scan with the model's ground state and spin waves (6 spins and 60 couplings per cell, supercells of some thousands of spins): 30 s on 16 vCPUs (Intel Xeon).", "Together these used 89 vCPU-minutes."]}}